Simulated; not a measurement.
{"formula": "Sc3BC3", "space_group": "Cmcm", "property": "plasma frequency and Fermi velocity", "method": {"name": "r²SCAN", "program": "The DFT code and BoltzTraP2 26.3.1", "known_error": "In our tests on 28 metals, its plasma frequencies missed the measured ones by 13% in the median and were mostly too high, most of all in the magnets Fe and FeSn, at 1.7 and 2.6 times the measured."}, "notes": ["BoltzTraP2 interpolated the bands from 535 irreducible k-points. The sums over the Fermi surface are at 300 K, without spin–orbit coupling. The plasma frequency is Drude's, unscreened. All electrons are taken to have one mean free path λ, which isn't calculated. Correlations that make electrons heavier are left out."], "structure": {"cell": {"a": 4.735, "b": 4.746, "c": 15.333}, "sites": [["Sc", "4c", 0, 0.0649, 0.25], ["Sc", "8f", 0, 0.4398, 0.6086], ["B", "4a", 0, 0, 0], ["C", "4c", 0, 0.5673, 0.25], ["C", "8f", 0, 0.0673, 0.0921]], "relaxed_in": "r²SCAN", "starting_structure": "a calculated one from the Open Quantum Materials Database"}, "values": {"plasma_frequency_eV": 1.94, "rms_fermi_velocity_1e5_m_per_s": 3.31, "resistivity_times_mean_free_path_1e-16_ohm_m2": 48.0, "lowest_plasma_frequency_eV": 1.92, "highest_plasma_frequency_eV": 1.96, "resistivity_times_mean_free_path_along_best_axis_1e-16_ohm_m2": 45.2, "resistivity_times_mean_free_path_along_worst_axis_1e-16_ohm_m2": 49.9}, "ground_state": {"method": "r²SCAN", "program": "dft", "energy_above_hull_meV_per_atom": 0, "magnetic_order": "none"}, "notes_on_the_results": {"notes": ["The plasma frequency is 1.96 eV along b, 1.94 along a and 1.92 along c, with a root mean square of 1.94. On their own k-mesh, these sums have 0.16 states per eV and atom at the Fermi level.", "The resistivity times λ is 45.2 × 10⁻¹⁶ Ω m² along c, 49.1 along b and 49.9 along a, with a harmonic mean of 48.0."]}, "run_times": {"this_property": ["r²SCAN single point with band energies, 5 runs (14 atoms, 288 k-points): from 9 s (bands at 89 k-points) to 18 s (bands at 320 k-points) on 16 vCPUs (AMD EPYC), summing to 73 s.", "BoltzTraP2, band interpolation and Boltzmann transport, 3 runs (14 atoms, 12 bands): from 4 s (89 irreducible k-points) to 5 s (535 irreducible k-points) on 4 vCPUs (AMD EPYC), summing to 13 s.", "Together these used 20 vCPU-minutes."]}}